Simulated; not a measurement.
{"formula": "ZrTiPdCu", "space_group": "P4mm", "property": "plasma frequency and Fermi velocity", "method": {"name": "r²SCAN", "program": "The DFT code and BoltzTraP2 26.3.1", "known_error": "In our tests on 28 metals, its plasma frequencies missed the measured ones by 13% in the median and were mostly too high, most of all in the magnets Fe and FeSn, at 1.7 and 2.6 times the measured."}, "notes": ["BoltzTraP2 interpolated the bands from 288 irreducible k-points. The sums over the Fermi surface are at 300 K, without spin–orbit coupling. The plasma frequency is Drude's, unscreened. All electrons are taken to have one mean free path λ, which isn't calculated. Correlations that make electrons heavier are left out."], "values": {"plasma_frequency_eV": 4.2, "rms_fermi_velocity_1e5_m_per_s": 4.63, "resistivity_times_mean_free_path_1e-16_ohm_m2": 13.3, "lowest_plasma_frequency_eV": 4.15, "highest_plasma_frequency_eV": 4.29, "resistivity_times_mean_free_path_along_best_axis_1e-16_ohm_m2": 12.5, "resistivity_times_mean_free_path_along_worst_axis_1e-16_ohm_m2": 13.7}, "structure": {"cell": {"a": 3.237, "c": 6.266}, "sites": [["Zr", "1a", 0, 0, 0], ["Ti", "1b", 0.5, 0.5, 0.3048], ["Pd", "1a", 0, 0, 0.5249], ["Cu", "1b", 0.5, 0.5, 0.7477]], "relaxed_in": "r²SCAN", "starting_structure": "a calculated one from the Alexandria database"}, "ground_state": {"method": "r²SCAN", "program": "dft", "energy_above_hull_meV_per_atom": 49, "magnetic_order": "none"}, "notes_on_the_results": {"notes": ["The plasma frequency is 4.15 eV in the ab plane and 4.29 along c, with a root mean square of 4.20. On their own k-mesh, these sums have 0.52 states per eV and atom at the Fermi level.", "The resistivity times λ is 13.7 × 10⁻¹⁶ Ω m² in the ab plane and 12.5 along c, with a harmonic mean of 13.3."]}, "run_times": {"this_property": ["r²SCAN single point with band energies, 3 runs (4 atoms, 648 k-points): from 10 s (bands at 108 k-points) to 21 s (bands at 320 k-points) on 4 vCPUs (AMD EPYC), summing to 43 s.", "BoltzTraP2, band interpolation and Boltzmann transport, 2 runs (4 atoms, 3 bands): 5 s (108 irreducible k-points) and 5 s (288 irreducible k-points) on 4 vCPUs (AMD EPYC).", "Together these used 3.5 vCPU-minutes."]}}